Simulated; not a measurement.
{"formula": "C20H17N3", "space_group": "P2_1", "property": "relaxed structure and formation energy", "method": {"name": "r²SCAN+rVV10", "program": "dft", "known_error": "On molecular and organic crystals with hydrogen in our tests, none with a Hubbard U, it put 14 formation energies 0.1 eV per atom below their measured enthalpies, and made volumes 5% too small, on average. Its competing phases and elements may have used any of our builds. Put on one zero, their energies agreed within 0.13 meV per atom in nine of ten, but about one magnetic run in fifty ended in another state."}, "notes": ["The hull is built from a list of measured and predicted phases of these elements, in the same method. Most of those were relaxed by a learned potential and then loosely by DFT, which in a few left the potential's cell as it was.", "The formation energy leaves out zero-point energy, which matters with so much hydrogen.", "The cohesive energy is relative to free atoms, and not to free molecules.", "An organic compound can lie far above the hull and still keep, since its bonds change only over high barriers.", "The groups are judged by their atoms' distances, and leave out bonds to metals.", "A label such as C1 counts that element's sites, in the structure's order.", "The formation energy is relative to graphite, H₂ molecules and N₂ molecules.", "Our list of phases has no other structure of this formula, so none was compared."], "caution": "Some of these results are doubtful; see the notes after them.", "structure": {"cell": {"a": 10.008, "b": 6.862, "c": 10.301, "beta": 91.29}, "sites": [["C", "2a", 0.0117, 0, 0.2679], ["C", "2a", 0.0112, 0.0401, 0.5063], ["C", "2a", 0.0186, 0.9892, 0.7472], ["C", "2a", 0.0808, 0.0497, 0.3855], ["C", "2a", 0.0827, 0.993, 0.1517], ["C", "2a", 0.0795, 0.0167, 0.6262], ["C", "2a", 0.1329, 0.5457, 0.5038], ["C", "2a", 0.192, 0.4052, 0.8548], ["C", "2a", 0.1973, 0.4949, 0.6239], ["C", "2a", 0.2159, 0.0423, 0.1501], ["C", "2a", 0.214, 0.5982, 0.399], ["C", "2a", 0.2157, 0.1076, 0.3781], ["C", "2a", 0.2192, 0.9958, 0.6451], ["C", "2a", 0.2412, 0.5859, 0.9278], ["C", "2a", 0.2828, 0.105, 0.2631], ["C", "2a", 0.3253, 0.5371, 0.0487], ["C", "2a", 0.3378, 0.4796, 0.6291], ["C", "2a", 0.351, 0.5869, 0.4072], ["C", "2a", 0.4126, 0.5215, 0.5222], ["C", "2a", 0.4501, 0.4195, 0.0193], ["H", "2a", 0.033, 0.9575, 0.0608], ["H", "2a", 0.1238, 0.3204, 0.9134], ["H", "2a", 0.1544, 0.6726, 0.9545], ["H", "2a", 0.1678, 0.6518, 0.3102], ["H", "2a", 0.2666, 0.0378, 0.0582], ["H", "2a", 0.2666, 0.1622, 0.4641], ["H", "2a", 0.264, 0.458, 0.1177], ["H", "2a", 0.2731, 0.3068, 0.8309], ["H", "2a", 0.2997, 0.6756, 0.8617], ["H", "2a", 0.3538, 0.6742, 0.0961], ["H", "2a", 0.3853, 0.1563, 0.2605], ["H", "2a", 0.389, 0.437, 0.718], ["H", "2a", 0.4113, 0.6263, 0.3253], ["H", "2a", 0.4253, 0.2713, 0.9888], ["H", "2a", 0.4828, 0.9092, 0.8957], ["H", "2a", 0.4798, 0.0058, 0.4723], ["H", "2a", 0.5056, 0.4862, 0.9405], ["N", "2a", 0.0183, 0.4636, 0.1481], ["N", "2a", 0.123, 0.4583, 0.7323], ["N", "2a", 0.331, 0.9769, 0.6757]], "relaxed_in": "r²SCAN+rVV10", "before_relaxation": {"source": "a measured one from the Crystallography Open Database", "space_group": "P2_1", "cell": {"a": 10.101, "b": 7.053, "c": 10.415, "beta": 92.27}, "sites": [["C", "2a", 0.0105, 0, 0.2707], ["C", "2a", 0.0124, 0.0397, 0.5072], ["C", "2a", 0.0208, 0.9873, 0.7459], ["C", "2a", 0.0799, 0.0509, 0.3867], ["C", "2a", 0.0802, 0.9931, 0.1561], ["C", "2a", 0.0813, 0.0151, 0.625], ["C", "2a", 0.1317, 0.5458, 0.5038], ["C", "2a", 0.1942, 0.4046, 0.8519], ["C", "2a", 0.1971, 0.4949, 0.6223], ["C", "2a", 0.2109, 0.0439, 0.1549], ["C", "2a", 0.2108, 0.601, 0.4013], ["C", "2a", 0.2124, 0.1117, 0.3793], ["C", "2a", 0.2216, 0.9942, 0.6432], ["C", "2a", 0.2425, 0.5804, 0.9245], ["C", "2a", 0.2775, 0.1087, 0.2667], ["C", "2a", 0.3243, 0.5347, 0.0478], ["C", "2a", 0.336, 0.4797, 0.6276], ["C", "2a", 0.3462, 0.5893, 0.4098], ["C", "2a", 0.4087, 0.5237, 0.5235], ["C", "2a", 0.4498, 0.4222, 0.0245], ["H", "2a", 0.0359, 0.9526, 0.0787], ["H", "2a", 0.1341, 0.3316, 0.9062], ["H", "2a", 0.1649, 0.6577, 0.9469], ["H", "2a", 0.1689, 0.6475, 0.3243], ["H", "2a", 0.2568, 0.035, 0.0773], ["H", "2a", 0.2579, 0.1563, 0.455], ["H", "2a", 0.2685, 0.4614, 0.1062], ["H", "2a", 0.2709, 0.3229, 0.8337], ["H", "2a", 0.2972, 0.6575, 0.8674], ["H", "2a", 0.349, 0.6549, 0.0916], ["H", "2a", 0.3669, 0.15, 0.2645], ["H", "2a", 0.3802, 0.438, 0.7047], ["H", "2a", 0.3972, 0.6254, 0.3391], ["H", "2a", 0.4261, 0.2926, 0.9986], ["H", "2a", 0.4944, 0.9186, 0.8964], ["H", "2a", 0.4977, 0.0097, 0.4715], ["H", "2a", 0.4986, 0.483, 0.9562], ["N", "2a", 0.0139, 0.4624, 0.1516], ["N", "2a", 0.1235, 0.4551, 0.7297], ["N", "2a", 0.3327, 0.9743, 0.6714]]}}, "values": {"formation_energy_eV_per_atom": 0.023, "energy_above_hull_meV_per_atom": 197, "cohesive_energy_eV_per_atom": 5.18, "band_gap_eV": 1.73, "gap_is_direct": false, "least_direct_gap_eV": 1.75, "density_g_per_cm3": 1.41, "volume_Å3_per_atom": 8.84, "magnetic_order": "none", "covalent_groups_of_non_metals_per_formula_unit": {"C20H17N3": 1}, "dimensions_of_bonding": 0, "is_polar": true, "nearest_neighbours_Å": {"C–H": 1.08, "C–N": 1.16, "C–C": 1.37}, "neighbours": {"C1 and C9": "1 N at 1.38 Å and 2 C at 1.41 to 1.42 Å", "C2, C4, C6 and C7": "3 C at 1.41 to 1.44 Å", "C3 and C13": "1 N at 1.16 Å and 1 C at 1.41 to 1.42 Å (N–C–C 172 to 173°)", "C5, C10, C11, C12, C15, C17, C18 and C19": "1 H at 1.08 Å and 2 C at 1.37 to 1.41 Å (C–C–C 119 to 122°)", "C8": "2 H at 1.09 Å (106° apart), 1 N at 1.47 Å and 1 C at 1.53 Å (N–C–C 111°)", "C14 and C16": "2 H at 1.09 to 1.10 Å (106 to 107° apart) and 2 C at 1.52 to 1.53 Å (C–C–C 113°)", "C20": "3 H at 1.09 Å and 1 C at 1.52 Å", "H1, H2, H3, H4, H5, H6, H7, H8, H9, H10, H11, H12, H13, H14, H15, H16 and H17": "1 C at 1.08 to 1.10 Å", "N1 and N3": "1 C at 1.16 Å", "N2": "3 C (2 at 1.38 and 1 at 1.47 Å)"}, "lowest_mixture_of_other_formulas": [{"formula": "C", "share_of_atoms": 0.45}, {"formula": "NH3", "space_group": "P2_13", "share_of_atoms": 0.3, "formation_energy_eV_per_atom": -0.365, "structure_is_from": "the Materials Project"}, {"formula": "CH4", "space_group": "I-43m", "share_of_atoms": 0.25, "formation_energy_eV_per_atom": -0.258, "structure_is_from": "the Materials Project"}], "energy_above_that_mixture_meV_per_atom": 197}, "measured": ["Measured at 100 K: a = 10.101 Å, b = 7.053 Å, c = 10.415 Å and β = 92.27° (Takeda et al., The Journal of organic chemistry, 2014; COD 4030009). The relaxed volume is 4.6% smaller. In the measured cell, the relaxed fractional coordinates put every atom but H within 0.08 Å of its measured place, and every H within 0.23 Å. A measured place of H is often rough, above all where it was found with X-rays, which hardly see H and put it too near the atom that it is bonded to."], "notes_on_the_results": {"notes": ["DFT reaches this structure both by itself and after a learned potential has taken the relaxation's first steps. No distortion of lower symmetry was looked for, except any that an order of spins or orbitals brings, so the crystal may be unstable against one.", "The strongest bonds, judged by their lengths, form separate C₂₀H₁₇N₃ groups, and the shortest contact between those is H–H at 2.19 Å. Between atoms other than H it is C–N at 3.23 Å.", "No moments survive from a start with parallel spins.", "The band gap is indirect, from the zone-boundary point k = (0.5, 0, −0.5) to a point near k = (0, 0.25, 0.5). The least direct gap lies at the zone-boundary point k = (0, 0, 0.5). Here k is in the reciprocal axes of the conventional cell.", "In our tests on crystals of molecules, so narrow a gap in r²SCAN+rVV10 was typically 25 to 40% narrower than HSE06's, which may itself be too narrow."]}, "run_times": {"relaxation_and_ground_state": ["The learned potential PET-MAD, first guess at the structure, which DFT may not use (80 atoms): 82 s on 4 vCPUs (AMD EPYC).", "r²SCAN+rVV10 single point, 2 runs (80 atoms, 18 k-points, spin-polarised): 39 to 51 s each on 16 vCPUs (Intel Xeon).", "r²SCAN+rVV10 relaxation, 4 runs (80 atoms): from 27 s (18 k-points, 2 steps) to 68 s (18 k-points, 13 steps) on 16 vCPUs (Intel Xeon), summing to 3.0 min.", "r²SCAN+rVV10 single point with band energies, 3 runs (80 atoms, 18 k-points): from 38 s (bands at 15 k-points) to 1.8 min (bands at 60 k-points) on 16 vCPUs (Intel Xeon), summing to 3.5 min.", "Together these used 2.2 vCPU-hours."]}}